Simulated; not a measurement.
{"film": "amorphous In–Ga–Zn oxide (In:Ga:Zn = 1:4:1)", "defect": "an oxygen vacancy", "method": "Plane-wave PAW DFT in VASP 6.6.1, with the potentials In_d, Ga_d_GW, Zn, O and H, at 450 eV, in a periodic amorphous cell of about 72 metal atoms, made self-consistent at the one k-point (¼, ¼, ¼). Each run begins with a rough one in PBEsol, which in a charged cell gives a BRMIX warning, as it starts from neutral atoms. Every run is a single point at a structure that r²SCAN relaxed in our DFT code, in a cell that a learned potential had quenched. A defect's structure is a minimum from a search about one site. It needn't be the lowest there, nor its charge the stable one. The cell has one defect for about 100 O, and a uniform background cancels any charge. Its O are matched to the perfect film's by the least movement, which also names any vacant site, and a distance from the defect is from the nearest of that site and its H. The O K edge is the absorption of X-rays by one O's 1s electron, in the dipole approximation, as the mean of three polarisations. The cell is made self-consistent, without spin, with a whole 1s electron or half of one taken from that O and from the cell, in the meta-GGA r²SCAN or LAK. With that density held, the empty levels are found at four special k-points. A line's energy is its level, plus the cost in total energy of the whole hole in the same functional, plus one constant for each method, which puts crystalline ZnO's highest peak at 537.6 eV, the median of seven published spectra, which span 1.1 eV. Lines are Gaussians, 1 eV wide at half height, and there are no vibrations or excitations of a second electron. Everything is for 528 to 548 eV. The edge is where the cross-section first reaches 0.25 Mb, the mean energy is weighted by it, and a peak is a maximum that stands out by 3% of the highest. An initial-state shift is the depth of r²SCAN's 1s level with no hole, less the mean in the perfect cell. For that, the levels of the half of the atoms that lie furthest from the defect are aligned with the perfect cell's. The O is the hydroxyl's, or at a vacancy the one within 4 Å whose level the vacancy changes most, up or down. It's compared with the O at the same site of the perfect film. A film's spectrum would be the mean over all its O. The initial-state shifts aren't corrected for the charged defect's periodic images or background. In, Ga and Zn count as bonded to O within 2.65, 2.35 and 2.5 Å, and to H within 2.45, 2.2 and 2.25, and H to O within 1.3.", "film's_making": "The film is modelled by 8 cubic, periodic and stoichiometric cells of 174 atoms, with no surface and no hydrogen of their own. A learned potential cooled each from a melt, at 10 K/ps from 1,900 to 700 K, at no pressure. r²SCAN relaxed the cells to zero pressure, though a cube keeps a shear stress of about 1 GPa, and aged them: it put a vacancy (neutral, and +2) or a proton at each O, or a hydride beside each metal atom, relaxed, undid that and relaxed again, and kept any form that was over 0.04 eV lower with no O–O or metal–metal bond. A wider search can still find lower ones. A sputtered or ALD film isn't made so, and its structure may differ.", "known_errors": "At three sites in r²SCAN with a whole hole, a 3×3×3 mesh in place of the four k-points changed the cross-section by 1% on average, and moved the edge and peaks by at most 0.1 eV, though a faint peak can come or go. No larger cell was tried, and no second code has repeated a spectrum.", "lab_check": "Six measured peaks of crystalline β-Ga₂O₃, In₂O₃ and Mg(OH)₂ were compared with our nearest ones. On the scale that we had fixed beforehand, from the highest peaks of ZnO and MgO, r²SCAN's with a whole hole were 1.0 eV off on average, or 30% of the peaks' spacing, which misses our bar of 15%. That matched different peaks of MgO, so after seeing the spectra we set the scale here on ZnO alone. On it the miss is 0.5 eV (15%) with a whole hole in either functional, which is no fresh test. Half a hole does as well on the oxides, but gives no separate first peak in the hydroxide. The heights weren't checked, and we found no measured spectrum of a film like these or of a defect.", "series": "O K edges: oxygen vacancies in amorphous In–Ga–Zn oxide (In:Ga:Zn = 1:4:1)", "cell": {"name": "cell 1, site 78", "atoms_with_no_defect": "In12 Ga48 Zn12 O102", "side_Å": 12.91, "film's_density_g/cm³": 5.53}, "charge": "+2", "metals_about_the_vacant_site_in_the_perfect_film": "InGa2", "atoms_within_4_Å_of_the_defect_or_described_below,_by_their_numbers_in_this_cell,_xyz_in_Å": "the vacant site: 0.00 0.00 0.00; Ga 39: 1.96 -1.65 0.55; O 72: 0.47 -2.16 1.56; In 11: -2.49 -0.98 -0.47; O 130: -1.71 1.77 1.21; O 101: 1.53 -2.10 -1.21; O 83: 0.05 2.92 -0.86; Ga 17: -0.28 2.91 0.94; O 138: -2.43 -1.13 1.55; O 99: 3.06 -0.19 0.70; O 142: -2.75 0.74 -1.54; O 165: -1.62 -2.56 -1.39; Ga 21: -1.09 -1.89 2.54; O 143: 2.58 1.26 -1.81; Zn 65: 1.45 -1.04 -2.91; O 85: 1.30 2.65 1.84; O 89: -0.35 -0.56 -3.55; Ga 28: 1.76 2.89 -1.39; Ga 30: 3.86 0.27 -0.97", "about_this_form": ["The film doesn't go back once this defect is undone, so its changes include a lasting rearrangement."], "O": "atom 143", "is": "the most changed O within 4 Å", "neighbours_(and_how_many_O_each_metal_has)": "Ga at 1.83 Å (4 O), Ga at 1.87 Å (4 O), Ga at 2.02 Å (6 O)", "from_the_defect_Å": 3.39, "in_the_perfect_film": "Ga at 1.82 Å (4 O), Ga at 1.87 Å (4 O), Ga at 1.99 Å (5 O)", "moved_from_there_Å": 0.15, "initial-state_shift_in_r²SCAN_eV": 0.07, "of_which_the_change_from_the_perfect_film_eV": 0.37, "absorption_in_the_perfect_film": {"cross-section_in_Mb_at_every_0.5_eV_from_528_eV": {"r²SCAN, whole hole": "0.00 0.00 0.00 0.00 0.00 0.00 0.01 0.04 0.10 0.18 0.31 0.53 0.72 0.88 1.00 0.90 0.68 0.66 0.80 0.91 0.91 0.92 1.03 1.11 1.06 0.87 0.71 0.61 0.50 0.42 0.36 0.32 0.28 0.26 0.26 0.27 0.28 0.29 0.30 0.30 0.32", "r²SCAN, half a hole": "0.00 0.00 0.00 0.00 0.00 0.01 0.03 0.06 0.11 0.17 0.27 0.43 0.56 0.70 0.93 0.89 0.69 0.68 0.76 0.84 0.89 1.01 1.15 1.28 1.34 1.25 1.12 0.96 0.79 0.65 0.53 0.44 0.35 0.31 0.32 0.34 0.35 0.36 0.35 0.36 0.37", "LAK, whole hole": "0.00 0.00 0.00 0.00 0.00 0.00 0.02 0.05 0.11 0.19 0.32 0.53 0.70 0.86 0.99 0.89 0.68 0.66 0.77 0.87 0.87 0.87 0.93 1.02 1.04 0.87 0.70 0.60 0.49 0.41 0.37 0.32 0.29 0.26 0.26 0.27 0.28 0.29 0.29 0.29 0.31"}, "peaks_in_eV_(and_Mb)": {"r²SCAN, whole hole": "535.1 (1.01), 539.6 (1.11)", "r²SCAN, half a hole": "535.2 (0.96), 539.9 (1.34)", "LAK, whole hole": "535.1 (0.99), 539.8 (1.05)"}, "edge_eV": {"r²SCAN, whole hole": 532.79, "r²SCAN, half a hole": 532.91, "LAK, whole hole": 532.76}, "mean_energy_eV": {"r²SCAN, whole hole": 538.93, "r²SCAN, half a hole": 539.48, "LAK, whole hole": 538.92}}, "absorption_with_the_defect": {"cross-section_in_Mb_at_every_0.5_eV_from_528_eV": {"r²SCAN, whole hole": "0.00 0.00 0.00 0.00 0.00 0.00 0.01 0.03 0.08 0.16 0.26 0.46 0.74 0.96 1.24 1.27 0.88 0.61 0.63 0.76 0.88 0.93 0.99 1.00 0.94 0.85 0.73 0.58 0.42 0.32 0.28 0.26 0.24 0.24 0.25 0.28 0.32 0.34 0.35 0.35 0.35", "r²SCAN, half a hole": "0.00 0.00 0.00 0.00 0.00 0.00 0.02 0.05 0.10 0.16 0.24 0.38 0.56 0.74 1.04 1.23 0.96 0.74 0.70 0.78 0.90 1.02 1.14 1.21 1.18 1.20 1.18 0.93 0.64 0.49 0.41 0.35 0.31 0.29 0.30 0.34 0.37 0.39 0.39 0.40 0.41", "LAK, whole hole": "0.00 0.00 0.00 0.00 0.00 0.00 0.01 0.03 0.09 0.17 0.29 0.51 0.77 0.97 1.18 1.18 0.85 0.62 0.61 0.71 0.82 0.87 0.92 0.92 0.87 0.83 0.74 0.59 0.42 0.31 0.27 0.26 0.25 0.24 0.25 0.28 0.32 0.34 0.34 0.34 0.34"}, "peaks_in_eV_(and_Mb)": {"r²SCAN, whole hole": "535.3 (1.32), 539.3 (1.01)", "r²SCAN, half a hole": "535.4 (1.23), 539.5 (1.21), 540.7 (1.22)", "LAK, whole hole": "535.2 (1.23), 539.2 (0.93)"}, "edge_eV": {"r²SCAN, whole hole": 532.95, "r²SCAN, half a hole": 533.06, "LAK, whole hole": 532.87}, "mean_energy_eV": {"r²SCAN, whole hole": 538.84, "r²SCAN, half a hole": 539.34, "LAK, whole hole": 538.82}}, "change_from_the_perfect_film_eV": {"edge": {"r²SCAN, whole hole": 0.16, "r²SCAN, half a hole": 0.15, "LAK, whole hole": 0.1}, "mean energy": {"r²SCAN, whole hole": -0.09, "r²SCAN, half a hole": -0.14, "LAK, whole hole": -0.1}}, "run_times": ["r²SCAN ground state, with core levels and field gradients, in VASP, 2 runs (173 to 174 atoms): 453 to 524 s each on 16 vCPUs (AMD EPYC).", "r²SCAN single point with a core hole, and its absorption at that density, in VASP, 2 runs (173 to 174 atoms): 2,376 to 2,411 s each on 16 vCPUs (AMD EPYC).", "r²SCAN single point with half a core hole, and its absorption at that density, in VASP, 2 runs (173 to 174 atoms): 2,512 to 2,973 s each on 16 vCPUs (AMD EPYC, Intel Xeon).", "LAK single point with a core hole, and its absorption at that density, in VASP, 2 runs (173 to 174 atoms): 2,511 to 3,501 s each on 16 vCPUs (AMD EPYC, Intel Xeon).", "LAK ground state, with core levels and field gradients, in VASP, 2 runs (173 to 174 atoms): 472 to 513 s each on 16 vCPUs (AMD EPYC)."]}